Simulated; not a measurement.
{"formula": "CuBS2", "space_group": "I-42d", "property": "point defect", "of": {"defect": "Cl on S's site"}, "method": {"name": "r²SCAN supercell at one k-point, searched from several starting structures in PBEsol, corrected for its size, and set against HSE06's band edges", "program": "VASP 6.6.1, with our DFT code for the band edges and the permittivity, and pydefect 0.10.1 for the correction", "known_error": "Twenty donors' levels were 0.15 eV from measured ones on average, but the seven deeper than 0.1 eV were 0.4 off and the worst 1.4; formation energies were 0.5 eV off for Schottky and Frenkel pairs, nearly all in halides, and a like calculation of neutral oxygen vacancies was 0.8 eV off."}, "notes": ["Charges from +1 to −1 were calculated, in a supercell of 64 atoms whose images lie 10.0 Å apart. There, at one mean-value k-point, away from Γ, VASP relaxed eleven defect structures with PBEsol, and then, with r²SCAN, the best at each charge that the defect held. A relaxation stops, often at its first step in the second functional, once it is predicted to gain under 4 meV more in the first or 8 meV in the second, and that gain is counted. One that runs out of steps may have up to 50 meV left. The size correction (after Kumagai and Oba) uses a static permittivity of 9.0 to 9.2 by axis.", "Cl₂ is taken as no richer than at 1000 K and 1 bar, and all else is at 0 K.", "The remaining notes are on the crystal's structure and ground state.", "r²SCAN puts Cu's and Ag's filled d levels too high, so such a compound's gap is typically 0.6 to 1.1 eV too narrow, and can close."], "caution": "Some of these results are doubtful; see the notes after them.", "structure": {"cell": {"a": 4.988, "c": 9.042}, "sites": [["Cu", "4a", 0, 0, 0], ["B", "4b", 0, 0, 0.5], ["S", "8d", 0.303, 0.25, 0.125]], "relaxed_in": "r²SCAN", "starting_structure": "a calculated one from the Materials Project"}, "values": {"host_band_gap_eV": 2.77, "stable_charges": null, "transition_levels": [{"charges": "+1/0", "above_valence_band_eV": null, "below_conduction_band_eV": null}, {"charges": "0/-1", "above_valence_band_eV": null, "below_conduction_band_eV": null}], "formation_energy_with_fermi_level_at_valence_band_top_eV": {"+1": 0.59, "0": null, "-1": 5.02}, "formation_energy_with_fermi_level_in_mid_gap_eV": null, "growth_for_these_energies": {"favours_the_defect": "most", "chemical_potentials_from_elements_at_0_K_eV": {"Cl": -1.41, "S": -0.76}, "in_equilibrium_with": ["elemental Cu", "solid BCl₃ from the Materials Project", "solid Cu₆B₂₄S₁₃ from our own calculations"]}, "unpaired_electrons": {"+1": 0, "0": 1, "-1": 0}}, "ground_state": {"method": "r²SCAN", "program": "our DFT code", "energy_above_hull_meV_per_atom": 0, "magnetic_order": "none"}, "notes_on_the_results": {"notes": ["Aligned by the mean electrostatic potential, HSE06's valence-band top lies 0.72 eV below r²SCAN's, and its conduction-band bottom 0.08 eV above r²SCAN's, whose gap is 1.97 eV with the supercell's settings. Unless it is said below, a deep level stays put while those edges move, so its depth changes by that edge's shift.", "The charges' crossing (+1/−1) lies 2.22 eV above the valence-band top.", "At a charge of +1, it has 1 B at 1.89 Å and 2 Cu at 2.41 to 2.50 Å, where S had 2 B at 1.95 Å and 2 Cu at 2.26 Å, and one B atom has moved 0.8 Å away from the defect's site. At a charge of −1, it has 1 B at 1.89 Å and 2 Cu at 2.42 to 2.50 Å, where S had 2 B at 1.95 Å and 2 Cu at 2.26 Å, and one B atom has moved 1.1 Å away from the defect's site. At a charge of 0 the defect has the localised electron. 24% of its orbital is on one B, with 29% in all on two Cu and 9% on one S nearby. The B's 3 bonds to S, of 1.82 to 1.88 Å, lengthen by between 0.01 and 0.07 Å. The B moves 0.21 Å relative to those neighbours.", "The following capture's numbers are only for information, and aren't settled, since the energy of one of its two charges isn't. At a charge of 0 the defect can capture a hole from the valence-band top, which frees 1.69 eV. The atoms then move, by 2.1 amu^½ Å in mass-weighted distance, and give 0.27 eV to phonons, so the emission peaks at 1.43 eV. Of that relaxation, 0.03 eV is the correction for the cell's size, mostly for the ions' polarisation beyond it. The motion and its forces are only those within the cell. By the forces that set off that motion, the phonons' mean energy is 45 meV, and so the Huang–Rhys factor is 6.0. That makes the band 0.26 eV wide at half its height in the cold, and 0.31 eV at 300 K. The two states' parabolas cross 1.9 eV up, which is the classical barrier to capture without light. Any error in HSE06's gap passes into these energies.", "At a charge of 0 the electron is loosely trapped. In our tests such ones came out up to 1.1 eV deeper than in HSE06, so that charge's energy and levels aren't settled. That charge may be the lowest in mid-gap, so the energy there isn't settled.", "These numbers aren't settled, and are only for information. The charges that came out stable are +1, 0 and −1. With the Fermi level at the valence-band top, the formation energy came out at 2.28 eV at a charge of 0. A localised carrier's energy is from an orbital of the distorted cell without it, and moves with its band edge from r²SCAN to HSE06. Counted from the valence-band top, the runs put the level (+1/0) at 1.69 eV and the level (0/−1) at 2.74 eV. In mid-gap the formation energy came out at 1.97 eV.", "Only the nearest neighbours are listed, so longer bonds may be left out. HSE06 often makes so wide a gap too narrow, by a few tenths of an eV or, in the widest, by over 2 eV, so levels may lie further from one edge or both than is given, and one just inside the true gap may be missed. The edges' error also passes into the formation energies of charged states, and of those with a shallow or localised carrier."]}, "run_times": {"this_property": ["Our DFT code, r²SCAN single point (8 atoms, 75 k-points): 4 s on 4 vCPUs (AMD EPYC).", "Our DFT code, HSE06 single point with band energies (8 atoms, 75 k-points, bands at 2 k-points): 20 s on 16 vCPUs (AMD EPYC).", "Our DFT code, r²SCAN single point with band energies (8 atoms, 6×6×6 k-mesh, bands at 4 k-points): 6 s on 4 vCPUs (AMD EPYC).", "Our DFT code, r²SCAN DFPT Γ-point phonons, permittivity and Born charges with their ground state (8 atoms, 128 k-points, 128-point k-mesh for the density and further k-points of its own for the field's response): 12 s on 16 vCPUs (AMD EPYC).", "pydefect, finite-size charge corrections, 15 runs: 2 to 3 s each on 4 vCPUs, summing to 37 s.", "Its runs, timed or not, include those on the perfect crystal, and any on an element, but not those behind its hull of competing phases."]}}